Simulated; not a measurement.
{"formula": "V5Si3N", "space_group": "P6_3/mcm", "property": "electric field gradients and quadrupole couplings", "method": {"name": "r²SCAN", "program": "dft", "known_error": "In our tests on 74 crystals, 83 quadrupole couplings of various elements lay typically 10% from the measured ones, and within 25% four times in five, though small ones can be far off."}, "notes": ["The gradients are for atoms at rest. Vzz is the tensor's principal value of largest size. A coupling is the size of eQVzz/h, for the isotope's tabulated quadrupole moment Q (Stone, IAEA, INDC(NDS)-0833, 2021). A site's number counts its element's sites in the structure's order."], "caution": "Some of these results are doubtful; see the notes after them.", "values": {"sites": {"V1": {"Vzz_1e21_V_per_m2": -4.14, "asymmetry": 0.0, "Vzz_axis": "along c (towards a neighbouring V)", "isotope": "51V", "quadrupole_coupling_size_MHz": 5.2, "highest_NQR_line_MHz": 1.11}, "V2": {"Vzz_1e21_V_per_m2": 3.1, "asymmetry": 0.19, "Vzz_axis": "along c", "isotope": "51V", "quadrupole_coupling_size_MHz": 3.9, "highest_NQR_line_MHz": 0.832}, "Si": {"Vzz_1e21_V_per_m2": -4.16, "asymmetry": 0.98}, "N": {"Vzz_1e21_V_per_m2": -1.11, "asymmetry": 0.0, "isotope": "14N", "quadrupole_coupling_size_MHz": 0.547, "highest_NQR_line_MHz": 0.411}}}, "structure": {"cell": {"a": 7.052, "c": 4.929}, "sites": [["V", "4d", "1/3", "2/3", 0], ["V", "6g", 0.2279, 0, 0.25], ["Si", "6g", 0.5902, 0, 0.25], ["N", "2b", 0, 0, 0]], "relaxed_in": "r²SCAN", "starting_structure": "a calculated one from the Materials Project"}, "ground_state": {"method": "r²SCAN", "program": "dft", "energy_above_hull_meV_per_atom": 33, "magnetic_order": "none"}, "notes_on_the_results": {"notes": ["By Löwdin's projections, V1's d orbitals hold 4.16 electrons, and dxy + dx²−y² − (dxz + dyz)/2 − dz² is −0.07, with z along the axis of Vzz; V2's d orbitals hold 3.98 electrons, and dxy + dx²−y² − (dxz + dyz)/2 − dz² is +0.17, with z along the axis of Vzz. These counts move charge from anions to cations, so they compare only between sites with like neighbours, and to about 0.03 electron. A positive imbalance makes Vzz more positive, but uneven p orbitals, which aren't counted, often outweigh it.", "At Si and N, a coarser mesh of k-points may change the gradient by up to a quarter, or by 0.04 × 10²¹ V/m² where it is small.", "Where the asymmetry is near 1, Vzz's sign and axis say little."]}, "run_times": {"this_property": ["r²SCAN single point with electric field gradients (18 atoms, 1,053 k-points): 11 s on 16 vCPUs (AMD EPYC).", "r²SCAN single point with electric field gradients (18 atoms, 490 k-points): 20 s on 4 vCPUs (AMD EPYC).", "r²SCAN single point (18 atoms, 490 k-points): 32 s on 4 vCPUs (AMD EPYC).", "Together these used 6.4 vCPU-minutes."]}}